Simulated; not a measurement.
{"formula": "NaAl11O17", "space_group": "P6_3/mmc", "property": "cell", "units": {"volume": "Å³ per atom", "a": "Å", "c": "Å"}, "notes": ["A calculated cell leaves out zero-point and thermal expansion, unless its method names them.", "The starting structure is a calculated one from the Materials Project, with 58 atoms in the primitive cell.", "Real β-alumina has extra Na and O, disordered in its conducting planes. This is the ideal NaAl₁₁O₁₇.", "A method without structure_from relaxed the crystal itself. Its time sums all of its runs on this crystal, with any search of magnetic orders. A method with structure_from starts from that ground state, whose runs its time leaves out, and so does one with relaxed_again_from, which then relaxes the crystal by its own method. Runs on elements and free atoms, which many crystals share, are mostly left out too. Machines differ, so like runs' times can differ severalfold. K-points are counted before symmetry."], "calculated": {"the local density approximation": [{"method": "LDA", "program": "our DFT code", "values": {"volume": 10.34, "a": 5.559, "c": 22.407}, "vCPU_hours": 0.28, "longest_run": "Our DFT code, LDA single point (58 atoms, 16 k-points, spin-polarised): 29 s on 4 vCPUs (Intel Xeon)"}], "GGAs": [{"method": "AM05", "program": "VASP 6.6.1", "values": {"volume": 10.68, "a": 5.616, "c": 22.669}}, {"method": "BLYP", "program": "our DFT code", "values": {"volume": 11.05, "a": 5.682, "c": 22.914}, "vCPU_hours": 0.24, "longest_run": "Our DFT code, BLYP single point (58 atoms, 16 k-points, spin-polarised): 31 s on 4 vCPUs (Intel Xeon)"}, {"method": "PBE", "program": "our DFT code", "values": {"volume": 10.87, "a": 5.652, "c": 22.79}, "vCPU_hours": 0.19, "longest_run": "Our DFT code, PBE single point (58 atoms, 16 k-points, spin-polarised): 27 s on 4 vCPUs (Intel Xeon)"}, {"method": "PBEsol", "program": "our DFT code", "values": {"volume": 10.64, "a": 5.611, "c": 22.626}, "vCPU_hours": 0.36, "longest_run": "Our DFT code, PBEsol relaxation (58 atoms, 98 k-points, 2 steps): 44 s on 16 vCPUs (Intel Xeon)"}, {"method": "revPBE", "program": "our DFT code", "values": {"volume": 11.06, "a": 5.683, "c": 22.931}, "vCPU_hours": 0.25, "longest_run": "Our DFT code, revPBE single point (58 atoms, 16 k-points, spin-polarised): 31 s on 4 vCPUs (Intel Xeon)"}, {"method": "RPBE", "program": "our DFT code", "values": {"volume": 11.11, "a": 5.693, "c": 22.967}, "vCPU_hours": 0.26, "longest_run": "Our DFT code, RPBE single point (58 atoms, 16 k-points, spin-polarised): 28 s on 4 vCPUs (Intel Xeon)"}], "GGAs with dispersion forces": [{"method": "BEEF-vdW", "program": "VASP 6.6.1", "values": {"volume": 10.9, "a": 5.658, "c": 22.809}}, {"method": "optB86b-vdW", "program": "VASP 6.6.1", "values": {"volume": 10.74, "a": 5.63, "c": 22.694}}, {"method": "optB88-vdW", "program": "VASP 6.6.1", "values": {"volume": 10.78, "a": 5.636, "c": 22.716}}, {"method": "PBE+D3", "program": "our DFT code", "values": {"volume": 10.68, "a": 5.62, "c": 22.636}, "vCPU_hours": 0.22, "longest_run": "Our DFT code, PBE+D3 single point (58 atoms, 16 k-points, spin-polarised): 30 s on 4 vCPUs (Intel Xeon)"}, {"method": "rev-vdW-DF2", "program": "VASP 6.6.1", "values": {"volume": 10.76, "a": 5.632, "c": 22.71}}, {"method": "revPBE+D3", "program": "our DFT code", "values": {"volume": 10.67, "a": 5.619, "c": 22.637}, "vCPU_hours": 0.23, "longest_run": "Our DFT code, revPBE+D3 single point (58 atoms, 16 k-points, spin-polarised): 32 s on 4 vCPUs (Intel Xeon)"}, {"method": "rVV10", "program": "VASP 6.6.1", "values": {"volume": 10.94, "a": 5.667, "c": 22.811}}, {"method": "vdW-DF-cx", "program": "VASP 6.6.1", "values": {"volume": 10.72, "a": 5.625, "c": 22.684}}, {"method": "vdW-DF2", "program": "VASP 6.6.1", "values": {"volume": 11.17, "a": 5.706, "c": 22.977}}, {"method": "vdW-DF3-opt2", "program": "VASP 6.6.1", "values": {"volume": 10.72, "a": 5.625, "c": 22.68}}], "meta-GGAs": [{"method": "LAK", "program": "VASP 6.6.1", "values": {"volume": 10.63, "a": 5.609, "c": 22.636}}, {"method": "MS2", "program": "VASP 6.6.1", "values": {"volume": 10.53, "a": 5.591, "c": 22.55}}, {"method": "r²SCAN", "program": "our DFT code", "values": {"volume": 10.56, "a": 5.595, "c": 22.583}, "vCPU_hours": 0.24, "longest_run": "Our DFT code, r²SCAN relaxation (58 atoms, 98 k-points, 2 steps): 17 s on 16 vCPUs (Intel Xeon)"}, {"method": "r²SCAN", "program": "VASP 6.6.1", "values": {"volume": 10.54, "a": 5.592, "c": 22.574}}, {"method": "r²SCAN+D3", "program": "our DFT code", "values": {"volume": 10.47, "a": 5.582, "c": 22.505}, "vCPU_hours": 0.21, "longest_run": "Our DFT code, r²SCAN+D3 single point with band energies (58 atoms, 16 k-points, bands at 3 k-points): 24 s on 4 vCPUs (Intel Xeon)"}, {"method": "r²SCAN+D4", "program": "our DFT code", "values": {"volume": 10.49, "a": 5.584, "c": 22.527}, "vCPU_hours": 0.25, "longest_run": "Our DFT code, r²SCAN+D4 single point with band energies (58 atoms, 16 k-points, bands at 24 k-points): 16 s on 16 vCPUs (Intel Xeon)"}, {"method": "r²SCAN+rVV10", "program": "our DFT code", "values": {"volume": 10.5, "a": 5.587, "c": 22.535}, "vCPU_hours": 0.27, "longest_run": "Our DFT code, r²SCAN+rVV10 relaxation (58 atoms, 98 k-points, 2 steps): 17 s on 16 vCPUs (Intel Xeon)"}, {"method": "SCAN", "program": "VASP 6.6.1", "values": {"volume": 10.49, "a": 5.584, "c": 22.532}}], "hybrid functionals": [{"method": "B3LYP", "program": "our DFT code", "values": {"volume": 10.7, "a": 5.621, "c": 22.685}, "vCPU_hours": 1.1, "longest_run": "Our DFT code, B3LYP relaxation (58 atoms, 9 k-points, 7 steps): 89 s on 16 vCPUs (Intel Xeon)"}, {"method": "HSE06", "program": "our DFT code", "values": {"volume": 10.53, "a": 5.59, "c": 22.569}, "vCPU_hours": 0.77, "longest_run": "Our DFT code, HSE06 relaxation (58 atoms, 9 k-points, 5 steps): 55 s on 16 vCPUs (AMD EPYC)"}, {"method": "HSE06+D3", "program": "our DFT code", "values": {"volume": 10.32, "a": 5.556, "c": 22.392}, "vCPU_hours": 0.69, "longest_run": "Our DFT code, HSE06+D3 relaxation (58 atoms, 9 k-points, 6 steps): 56 s on 16 vCPUs (AMD EPYC)"}, {"method": "HSEsol", "program": "our DFT code", "values": {"volume": 10.37, "a": 5.563, "c": 22.454}, "vCPU_hours": 1.5, "longest_run": "Our DFT code, HSEsol relaxation (58 atoms, 9 k-points, 5 steps): 3.2 min on 16 vCPUs (AMD EPYC)"}, {"method": "PBE0", "program": "our DFT code", "values": {"volume": 10.53, "a": 5.59, "c": 22.567}, "vCPU_hours": 0.93, "longest_run": "Our DFT code, PBE0 single point with band energies (58 atoms, 16 k-points, bands at 1 k-point): 63 s on 16 vCPUs (Intel Xeon)"}, {"method": "r²SCAN0", "program": "our DFT code", "values": {"volume": 10.36, "a": 5.56, "c": 22.452}, "vCPU_hours": 0.86, "longest_run": "Our DFT code, r²SCAN0 single point with band energies (58 atoms, 16 k-points, bands at 2 k-points): 64 s on 16 vCPUs (Intel Xeon)"}, {"method": "r²SCANh", "program": "our DFT code", "values": {"volume": 10.48, "a": 5.581, "c": 22.529}, "vCPU_hours": 1.3, "longest_run": "Our DFT code, r²SCANh single point with band energies (58 atoms, 16 k-points, bands at 1 k-point): 2.3 min on 16 vCPUs (Intel Xeon)"}]}, "without_a_value": [{"methods": ["revTPSS in VASP"], "why": "It gave no result. It was stopped before it finished."}, {"methods": ["OFR2 in VASP"], "why": "Our set-up doesn't run it."}]}